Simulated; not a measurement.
{"material": "amorphous SiO₂/largely crystalline HfO₂ with an oxide layer of 75% Ba and 25% La", "family": "dipole layers between amorphous silica and largely crystalline hafnia", "design": {"dopant": "Ba", "codopant": "La", "share": 25}, "added_cations_1e14_per_cm2": {"Ba": 5.44, "La": 1.81}, "method": "Learned potentials made this structure. NEP89 quenched the two films, and PET-MAD relaxed them, and then, with every mass set to 25 u, melted the middle of the stack at 5000 K, held it at 3200 K for 4.5 ps, cooled it to 1400 K in 9 ps and then to 100 K, and relaxed it. r²SCAN at 500 eV (PAW, Γ point, dipole correction) then relaxed it for up to 12 steps, towards 0.12 eV/Å. Atoms tagged 0 stayed where the potentials put them, and those tagged 2 moved as one body. The undoped stacks' and crystalline oxides' values were calculated beforehand in the DFT code, with the same PAW files. A threshold shift is the vacuum step of a blank, which is the same stack with a layer of HfO₂, less this stack's.", "check_against_measurements": "This method missed its check: for six elements, differences between mean shifts were 0.32 V off, where 0.25 was allowed and predicting no change gives 0.44. That supports a large change's direction, and not its size. The other quantities are unchecked. No measured shift was compared for Ba.", "limits": "There is no silicon channel, gate metal or fixed charge, and the layer was put at the interface by hand. The potentials have no explicit long-range electrostatics. PET-MAD's energies favour large dipoles more than r²SCAN's do, so it probably exaggerates differences between layers. The slab's free faces can set its gap. The melt's height is fixed by an assumed volume for each oxide, which the added thickness mostly repeats.", "note": "This is one small glass. Its step scatters from glass to glass by 0.6 to 1.2 V, depending on the layer, so only the mean of many is a prediction. A state's shares are as the DFT code divides it among the atoms, and another division would give other shares.", "zero_of_the_shifts": "The blank only adds HfO₂ to HfO₂, which should shift nothing, yet its vacuum step lies 0.26 ± 0.05 V from that of the stack with no layer, for an unknown cause. So the zero of these shifts is unsure by about that much, and those from the blank were mostly more negative than the measured ones.", "threshold_shift_of_all_cells_V": {"mean": -1.266, "standard_error": 0.076, "cells": 128, "mean_from_the_stack_with_no_layer": -1.001}, "r2SCAN": {"vacuum_step_hafnia_less_silica_eV": -0.815, "slab_gap_eV": 4.089, "highest_filled_state_shares": {"O": 0.94, "Si": 0.0, "Hf": 0.03, "Ba": 0.03, "La": 0.0}, "lowest_empty_state_shares": {"O": 0.47, "Si": 0.02, "Hf": 0.4, "Ba": 0.07, "La": 0.05}, "threshold_shift_V": -0.356, "largest_force_left_eV_per_angstrom": 0.75, "dopants": {"Ba": {"effective_coordination_number": 5.26, "oxygen_bond_angstrom": 2.664, "share_of_its_oxygens_on_Si": 0.59, "share_of_its_oxygens_on_Hf": 0.55}, "La": {"effective_coordination_number": 5.16, "oxygen_bond_angstrom": 2.383, "share_of_its_oxygens_on_Si": 0.5, "share_of_its_oxygens_on_Hf": 0.58}}, "Si_O_Si_bridges": 42, "oxygens_on_one_Si": 12, "O_O_bonds": 0}, "structure_from_the_learned_potentials": {"cell_angstrom": [10.5, 10.5, 30.0], "elements": "O O O O O Si Si O O O O O O O Si O O Si O O O Si Si Si Si O O Si O O O Si O Si O O O O O O O Si O O O Si O Si O O Si Si O O Si O Si O O Si Si O O O Si O Si O O Si O Si Hf Hf Hf Hf Hf O O O O Hf O O Hf O Hf Hf Hf O O O O Hf O Hf O O O O O O O O O O O O O O O Hf Hf O Hf O Hf O O O Hf O Hf O O O O Hf O Hf O Hf Hf Hf O O O O O O O O O Hf Ba O O La O O Ba Ba O O O O Ba La Ba O Ba", "tags": "11101111001111100001111010001011000001101101100001000001001011000110000121212121212221212211122211122221221121121221221211112211111121221221221111111111111111111", "positions_angstrom": [[3.936, 0.664, 14.911], [2.329, 8.703, 11.021], [2.018, 4.639, 10.304], [6.349, 4.383, 5.945], [6.766, 8.787, 9.664], [4.97, 0.499, 13.682], [1.712, 3.957, 11.885], [7.261, 7.988, 14.765], [3.03, 7.819, 6.298], [0.044, 4.913, 8.676], [0.049, 0.444, 9.885], [5.641, 4.868, 11.514], [7.989, 0.509, 10.377], [6.231, 1.496, 13.739], [0.558, 8.529, 16.466], [4.617, 9.996, 6.466], [5.6, 1.878, 5.952], [1.66, 4.864, 8.732], [2.139, 3.711, 7.7], [5.417, 9.386, 13.515], [7.715, 9.088, 12.227], [6.723, 4.919, 10.23], [2.499, 9.369, 9.588], [7.954, 4.515, 6.21], [6.703, 8.436, 13.323], [3.749, 8.804, 8.647], [10.024, 2.492, 7.631], [2.183, 3.877, 6.079], [6.756, 3.374, 9.732], [4.959, 3.397, 8.025], [2.191, 2.362, 11.634], [6.826, 5.498, 12.524], [3.728, 3.622, 5.649], [8.817, 10.15, 6.346], [9.662, 0.844, 5.614], [1.021, 2.878, 5.484], [1.15, 9.013, 8.644], [3.978, 0.62, 12.301], [6.398, 6.203, 9.269], [2.187, 6.271, 8.137], [0.252, 3.916, 12.566], [3.39, 1.433, 11.026], [5.723, 0.973, 8.424], [9.302, 8.684, 10.174], [2.834, 0.459, 9.854], [6.803, 7.678, 8.497], [1.872, 5.429, 5.67], [10.202, 9.527, 9.128], [5.679, 7.827, 7.328], [1.435, 9.828, 15.846], [5.149, 3.364, 6.397], [10.038, 2.383, 6.003], [9.385, 9.998, 7.847], [8.171, 4.303, 7.825], [5.798, 0.552, 6.842], [4.547, 2.335, 10.395], [9.48, 3.697, 8.573], [8.848, 3.365, 5.463], [7.297, 4.793, 13.864], [4.233, 8.568, 7.132], [7.909, 9.408, 10.659], [9.317, 2.88, 9.989], [7.244, 10.468, 6.462], [8.555, 5.945, 5.693], [9.135, 7.288, 6.412], [2.717, 4.843, 12.762], [5.546, 2.431, 9.16], [8.223, 7.359, 7.771], [0.26, 7.228, 6.59], [1.817, 6.752, 6.626], [8.934, 8.699, 5.611], [9.407, 1.351, 10.583], [0.981, 1.349, 24.1], [5.804, 7.722, 16.196], [3.576, 3.099, 23.015], [2.483, 6.622, 19.009], [8.824, 6.599, 22.992], [4.044, 1.582, 18.629], [2.459, 4.848, 22.72], [10.203, 1.725, 15.044], [7.704, 4.85, 22.708], [5.012, 4.989, 20.419], [4.947, 3.103, 24.489], [7.389, 10.093, 24.525], [6.241, 1.347, 24.112], [9.188, 4.966, 18.732], [3.577, 6.601, 23.013], [8.032, 3.141, 18.791], [8.822, 10.099, 22.991], [2.133, 3.097, 24.536], [1.357, 4.928, 18.573], [3.641, 6.589, 20.872], [6.154, 6.878, 20.404], [6.241, 4.849, 24.109], [10.191, 3.099, 24.467], [0.985, 4.846, 24.102], [3.893, 8.124, 18.683], [3.861, 5.018, 18.81], [6.723, 4.562, 19.5], [4.986, 1.355, 22.53], [4.986, 8.349, 22.529], [7.39, 6.599, 24.523], [2.132, 6.599, 24.529], [3.71, 10.146, 20.934], [7.705, 8.348, 22.705], [10.233, 1.352, 22.51], [6.702, 1.846, 19.435], [9.148, 3.117, 20.738], [10.234, 8.353, 22.512], [6.224, 7.019, 12.633], [6.056, 9.906, 20.061], [6.243, 8.346, 24.107], [0.051, 0.908, 16.782], [7.389, 3.1, 24.525], [0.985, 8.35, 24.1], [6.994, 6.758, 17.451], [3.574, 10.102, 23.012], [4.945, 10.102, 24.484], [9.807, 9.509, 16.913], [2.13, 10.1, 24.533], [4.816, 8.464, 20.431], [9.057, 6.412, 20.947], [5.033, 1.228, 20.346], [9.5, 1.546, 18.482], [10.192, 6.6, 24.466], [4.945, 6.601, 24.489], [4.15, 3.14, 20.83], [10.271, 8.506, 20.372], [5.471, 9.524, 16.79], [0.044, 4.782, 20.256], [1.456, 7.902, 17.687], [7.786, 6.434, 19.363], [8.822, 3.1, 22.992], [2.66, 3.204, 18.456], [2.458, 1.351, 22.717], [10.234, 4.847, 22.514], [7.79, 3.27, 16.835], [2.46, 8.353, 22.719], [4.984, 4.854, 22.529], [0.997, 6.773, 20.339], [10.189, 10.105, 24.466], [7.705, 1.348, 22.714], [0.221, 7.351, 15.443], [10.45, 1.28, 20.355], [3.723, 6.671, 11.302], [3.086, 3.599, 16.618], [8.928, 8.068, 19.001], [8.889, 2.794, 13.56], [9.697, 1.289, 12.154], [7.945, 5.316, 11.28], [5.402, 3.002, 15.815], [7.597, 10.115, 18.193], [9.091, 10.172, 20.91], [1.653, 1.536, 17.622], [0.889, 10.079, 19.824], [1.173, 2.929, 20.142], [8.808, 5.713, 16.028], [3.347, 10.19, 17.313], [1.4, 0.051, 13.304], [4.318, 6.747, 15.545], [2.228, 5.494, 15.228]]}, "structure_after_r2SCAN": {"cell_angstrom": [10.5, 10.5, 30.0], "elements": "O O O O O Si Si O O O O O O O Si O O Si O O O Si Si Si Si O O Si O O O Si O Si O O O O O O O Si O O O Si O Si O O Si Si O O Si O Si O O Si Si O O O Si O Si O O Si O Si Hf Hf Hf Hf Hf O O O O Hf O O Hf O Hf Hf Hf O O O O Hf O Hf O O O O O O O O O O O O O O O Hf Hf O Hf O Hf O O O Hf O Hf O O O O Hf O Hf O Hf Hf Hf O O O O O O O O O Hf Ba O O La O O Ba Ba O O O O Ba La Ba O Ba", "tags": "11101111001111100001111010001011000001101101100001000001001011000110000121212121212221212211122211122221221121121221221211112211111121221221221111111111111111111", "positions_angstrom": [[4.434, 1.06, 14.867], [2.297, 8.591, 11.004], [1.994, 4.621, 10.303], [6.349, 4.383, 5.945], [6.763, 8.757, 9.688], [5.182, 0.688, 13.487], [1.698, 3.909, 11.829], [7.333, 8.033, 14.636], [3.03, 7.819, 6.298], [0.044, 4.913, 8.676], [0.018, 0.427, 9.95], [5.641, 5.04, 11.462], [7.959, 0.514, 10.212], [6.477, 1.65, 13.342], [1.085, 8.625, 15.718], [4.617, 9.996, 6.466], [5.6, 1.878, 5.952], [1.66, 4.864, 8.732], [2.139, 3.711, 7.7], [5.53, 9.548, 13.318], [7.881, 9.262, 12.211], [6.638, 4.952, 10.109], [2.508, 9.286, 9.588], [7.954, 4.515, 6.21], [6.811, 8.589, 13.236], [3.749, 8.804, 8.647], [10.024, 2.492, 7.631], [2.183, 3.877, 6.079], [6.702, 3.369, 9.748], [4.959, 3.397, 8.025], [2.05, 2.301, 11.523], [6.938, 5.682, 12.308], [3.728, 3.622, 5.649], [8.817, 10.15, 6.346], [9.662, 0.844, 5.614], [1.021, 2.878, 5.484], [1.15, 9.013, 8.644], [3.967, 0.715, 12.308], [6.34, 6.185, 9.113], [2.187, 6.271, 8.137], [0.262, 4.014, 12.559], [3.331, 1.435, 11.012], [5.723, 0.973, 8.424], [9.304, 8.668, 10.154], [2.794, 0.371, 9.916], [6.803, 7.678, 8.497], [1.872, 5.429, 5.67], [10.202, 9.527, 9.128], [5.679, 7.827, 7.328], [1.981, 9.98, 15.36], [5.149, 3.364, 6.397], [10.038, 2.383, 6.003], [9.385, 9.998, 7.847], [8.171, 4.303, 7.825], [5.798, 0.552, 6.842], [4.452, 2.353, 10.344], [9.48, 3.697, 8.573], [8.848, 3.365, 5.463], [7.456, 5.034, 13.656], [4.233, 8.568, 7.132], [7.922, 9.439, 10.607], [9.284, 2.892, 9.971], [7.244, 10.468, 6.462], [8.555, 5.945, 5.693], [9.135, 7.288, 6.412], [2.796, 4.59, 12.77], [5.508, 2.423, 9.164], [8.223, 7.359, 7.771], [0.26, 7.228, 6.59], [1.817, 6.752, 6.626], [8.934, 8.699, 5.611], [9.329, 1.375, 10.554], [1.362, 1.457, 23.357], [5.593, 7.572, 16.05], [3.956, 3.207, 22.272], [2.821, 6.657, 18.338], [9.205, 6.707, 22.249], [4.618, 1.76, 17.98], [2.84, 4.956, 21.976], [10.614, 1.793, 14.738], [8.085, 4.958, 21.964], [5.419, 5.085, 19.694], [5.327, 3.211, 23.746], [7.769, 10.201, 23.782], [6.621, 1.455, 23.368], [9.575, 5.064, 17.987], [3.957, 6.709, 22.269], [8.46, 3.215, 18.017], [9.203, 10.207, 22.248], [2.514, 3.204, 23.793], [1.771, 4.96, 18.023], [4.002, 6.713, 20.132], [6.539, 6.928, 19.764], [6.622, 4.957, 23.366], [10.571, 3.206, 23.724], [1.366, 4.954, 23.359], [4.466, 7.951, 17.794], [4.295, 5.14, 18.074], [7.116, 4.568, 18.84], [5.366, 1.463, 21.787], [5.367, 8.457, 21.785], [7.77, 6.707, 23.78], [2.512, 6.707, 23.786], [4.143, 10.214, 20.147], [8.086, 8.456, 21.961], [10.614, 1.46, 21.767], [7.211, 1.885, 18.738], [9.517, 3.227, 19.987], [10.614, 8.461, 21.769], [6.406, 7.22, 12.411], [6.428, 9.928, 19.137], [6.623, 8.454, 23.364], [0.601, 0.895, 16.331], [7.77, 3.208, 23.782], [1.366, 8.458, 23.356], [7.096, 6.632, 16.897], [3.955, 10.21, 22.268], [5.326, 10.21, 23.74], [10.275, 9.498, 16.218], [2.511, 10.207, 23.79], [5.224, 8.518, 19.692], [9.426, 6.53, 20.216], [5.571, 1.288, 19.642], [9.844, 1.586, 17.813], [10.572, 6.708, 23.723], [5.326, 6.708, 23.745], [4.469, 3.244, 20.066], [10.525, 8.57, 19.625], [5.752, 9.509, 16.127], [0.388, 4.867, 19.596], [1.827, 7.719, 16.859], [8.138, 6.458, 18.661], [9.203, 3.208, 22.249], [3.088, 3.231, 18.115], [2.838, 1.459, 21.974], [10.614, 4.955, 21.771], [8.205, 3.289, 16.034], [2.841, 8.46, 21.976], [5.364, 4.962, 21.786], [1.335, 6.909, 19.625], [10.57, 10.213, 23.722], [8.085, 1.456, 21.971], [0.731, 7.728, 14.433], [10.893, 1.332, 19.599], [3.721, 6.872, 12.231], [3.264, 3.495, 16.202], [9.173, 8.129, 18.215], [8.851, 2.842, 13.673], [9.521, 1.325, 12.129], [7.952, 5.408, 11.025], [5.54, 3.445, 15.257], [7.924, 10.203, 17.185], [9.476, 10.291, 20.173], [1.986, 1.567, 17.54], [1.229, 10.045, 19.052], [1.552, 3.065, 19.672], [9.024, 6.383, 15.282], [3.843, 10.439, 16.808], [1.048, -0.192, 12.768], [4.375, 6.606, 14.884], [2.048, 5.201, 15.083]]}, "run_times": ["melt and quench of 2 cells with the learned potential PET-MAD, 64 runs (161 atoms): 2,527 to 5,559 s each on 4 vCPUs (AMD EPYC, Intel Xeon).", "r²SCAN relaxation, 128 runs (161 atoms): 138 to 1,475 s each on 16 vCPUs (AMD EPYC, Intel Xeon).", "HSE06 single point, 4 runs (161 atoms): 414 to 770 s each on 16 vCPUs (AMD EPYC, Intel Xeon)."]}